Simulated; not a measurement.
{"formula": "Bi2S3", "space_group": "Pnma", "property": "the elastic constants, and the bulk, shear and Young's moduli", "method": {"name": "small strains, starting from the crystal as relaxed in AM05", "program": "VASP 6.6.1", "run_in": "AM05", "as_run": ["VASP strained the relaxed crystal, in AM05."], "by_quantity": ["bulk modulus: AM05, Hill's mean"], "in_general": "The cell is strained slightly along each independent direction, its atoms are relaxed, and the elastic constants are read from the stresses, in the ground state's own method and magnetic order. The moduli are Hill's means for a dense polycrystal at 0 K. They say how a perfect crystal gives at first, and nothing of when it yields or breaks. Our DFT code, VASP or ABINIT gives the forces and stresses, and our own scripts fit the constants to them. Outside our DFT code they also relax the atoms, and they correct VASP's stress for its cutoff."}, "notes": ["VASP strained the relaxed crystal, in AM05."], "caution": "Some of these results are doubtful; see the notes after them.", "values": {"bulk_modulus_in_GPa": 27, "shear_modulus_in_GPa": 14, "Young's_modulus_in_GPa": 37}, "structure": {"cell": {"a": 11.449, "b": 3.968, "c": 11.017}, "sites": [["Bi", "4c", 0.016, 0.25, 0.1747], ["Bi", "4c", 0.3403, 0.25, 0.969], ["S", "4c", 0.0476, 0.25, 0.6296], ["S", "4c", 0.2137, 0.25, 0.3082], ["S", "4c", 0.3769, 0.25, 0.555]], "relaxed_in": "AM05", "starting_structure": "a measured one from the Crystallography Open Database"}, "notes_on_the_results": {"notes": ["Elastic constants in GPa (atoms relaxed under strains of about 1%, x along a and y in the plane of a and b): C₁₁ = 26.5, C₁₂ = 15.8, C₁₃ = 12.3, C₂₂ = 85.8, C₂₃ = 23.1, C₃₃ = 60.0, C₄₄ = 29.4, C₅₅ = 20.8, C₆₆ = 3.5.", "A polycrystal, by Hill's mean: bulk modulus 26.7 GPa, shear modulus 14.4 GPa, Young's modulus 36.7 GPa, Poisson's ratio 0.27. The crystal is so anisotropic that the mean is only a rough guide, since Reuss's and Voigt's bounds put the shear modulus between 10.1 and 18.8 GPa."]}, "run_times": {"this_calculation": ["The learned potential PET-OMat, finite-difference Hessian to precondition DFT's relaxation, 7 runs (20 atoms): 10 to 13 s each on 4 vCPUs, summing to 86 s.", "VASP, AM05 relaxation in a fixed cell for the elastic constants, 7 runs (20 atoms, 40 k-points): from 2.1 min (2 steps) to 8.2 min (4 steps) on 32 vCPUs, summing to 43 min.", "Together these used 23 vCPU-hours."]}}